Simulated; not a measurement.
{"series": "on α-cristobalite SiO₂(101) with 4.9 single silanols per nm²: SiMe₃(OMe) binds at O–H and loses L as HL", "what_changes": "which ligand L reacts", "about": "These values are gathered from the members' own records, and the series may have further members that aren't given here. A pair of members is compared in the methods that have both. The methods disagree on it if two put it in opposite orders, each by more than any stated margin, and it's otherwise too close to tell if one is within that margin. Signs are counted likewise. A percentage is null where the mean size is within the margin. Agreement between methods doesn't show that they're right.", "quantities": [{"quantity": "the barrier from the lowest earlier minimum on the surface to the saddle, in eV", "methods_and_checks": ["Plane-wave PAW DFT on slabs in the DFT code, with no zero-point terms. A learned potential proposed the structures, r²SCAN+rVV10 converged them, and any other method is a single point on those. This sort of step missed our check against measurements. Against 4 measured apparent activation energies, of silanes with silica's OH and of water with Al–CH₃, with zero-point terms added, r²SCAN+rVV10 was off by 0.27 eV on average (31% of their mean size), and too low in 2. On the same structures the error was 0.26 eV (30%) in HSE06-D3(BJ), 0.28 eV (33%) in rev-vdW-DF2, 0.48 eV (56%) in RPBE. Of 5 differences over 0.3 eV between those cases, r²SCAN+rVV10 had the right sign in 3, and was off by 0.45 eV (55%) on average. One reference was measured in supercritical CO₂, and one is our slope through two measured rates. No barrier of a metal precursor, or on a nitride, was checked. As a rough test of energies, one molecule's ligand exchanges in r²SCAN+rVV10 released this share of a whole cycle's measured heat, which includes the film's condensation: 72% for Al₂O₃. RPBE has no dispersion term, so can put a state that dispersion binds, as it does a large adsorbed molecule, far too high. The methods' agreement is therefore also counted without it. A value “on a cluster” is a hybrid's on the slab, corrected to the named method on a cluster that is cut from it, and so isn't independent of that hybrid's."], "members": [{"member": "Me", "r²SCAN+rVV10": 1.92, "CCSD(T) on a cluster": 2.16, "HSE06-D3(BJ)": 2.04, "rev-vdW-DF2": 1.91, "RPBE": 2.09, "ωB97M-V": 2.1}, {"member": "OMe", "r²SCAN+rVV10": 1.3, "CCSD(T) on a cluster": 1.33, "HSE06-D3(BJ)": 1.38, "rev-vdW-DF2": 1.3, "RPBE": 1.57, "ωB97M-V": 1.28}], "agreement": {"margin": 0.03, "all methods but CCSD(T) on a cluster and RPBE": {"on_each_member's_sign": {"agree": 2, "disagree": 0}, "on_each_pair's_order": {"agree": 1, "disagree": 0}}, "all methods": {"on_each_member's_sign": {"agree": 2, "disagree": 0}, "on_each_pair's_order": {"agree": 1, "disagree": 0}}, "HSE06-D3(BJ) against r²SCAN+rVV10": {"on_each_member's_sign": {"agree": 2, "disagree": 0}, "on_each_pair's_order": {"agree": 1, "disagree": 0}, "mean_difference": 0.1, "mean_absolute_difference_as_percent_of_the_mean_size": 6.2, "mean_absolute_difference_in_changes_between_members_as_percent_of_their_mean_size": 6.5}, "rev-vdW-DF2 against r²SCAN+rVV10": {"on_each_member's_sign": {"agree": 2, "disagree": 0}, "on_each_pair's_order": {"agree": 1, "disagree": 0}, "mean_difference": -0.005, "mean_absolute_difference_as_percent_of_the_mean_size": 0.3, "mean_absolute_difference_in_changes_between_members_as_percent_of_their_mean_size": 1.6}, "ωB97M-V against r²SCAN+rVV10": {"on_each_member's_sign": {"agree": 2, "disagree": 0}, "on_each_pair's_order": {"agree": 1, "disagree": 0}, "mean_difference": 0.08, "mean_absolute_difference_as_percent_of_the_mean_size": 6.2, "mean_absolute_difference_in_changes_between_members_as_percent_of_their_mean_size": 32.3}, "CCSD(T) on a cluster against r²SCAN+rVV10": {"on_each_member's_sign": {"agree": 2, "disagree": 0}, "on_each_pair's_order": {"agree": 1, "disagree": 0}, "mean_difference": 0.135, "mean_absolute_difference_as_percent_of_the_mean_size": 8.4, "mean_absolute_difference_in_changes_between_members_as_percent_of_their_mean_size": 33.9}, "RPBE against r²SCAN+rVV10": {"on_each_member's_sign": {"agree": 2, "disagree": 0}, "on_each_pair's_order": {"agree": 1, "disagree": 0}, "mean_difference": 0.22, "mean_absolute_difference_as_percent_of_the_mean_size": 13.7, "mean_absolute_difference_in_changes_between_members_as_percent_of_their_mean_size": 16.1}}}, {"quantity": "the largest rise on the whole way from the reactants to the products, any desorption included, in eV", "methods_and_checks": ["Plane-wave PAW DFT on slabs in the DFT code, with no zero-point terms. A learned potential proposed the structures, r²SCAN+rVV10 converged them, and any other method is a single point on those. This sort of step missed our check against measurements. Against 4 measured apparent activation energies, of silanes with silica's OH and of water with Al–CH₃, with zero-point terms added, r²SCAN+rVV10 was off by 0.27 eV on average (31% of their mean size), and too low in 2. On the same structures the error was 0.26 eV (30%) in HSE06-D3(BJ), 0.28 eV (33%) in rev-vdW-DF2, 0.48 eV (56%) in RPBE. Of 5 differences over 0.3 eV between those cases, r²SCAN+rVV10 had the right sign in 3, and was off by 0.45 eV (55%) on average. One reference was measured in supercritical CO₂, and one is our slope through two measured rates. No barrier of a metal precursor, or on a nitride, was checked. As a rough test of energies, one molecule's ligand exchanges in r²SCAN+rVV10 released this share of a whole cycle's measured heat, which includes the film's condensation: 72% for Al₂O₃. RPBE has no dispersion term, so can put a state that dispersion binds, as it does a large adsorbed molecule, far too high. The methods' agreement is therefore also counted without it. A value “on a cluster” is a hybrid's on the slab, corrected to the named method on a cluster that is cut from it, and so isn't independent of that hybrid's."], "members": [{"member": "Me", "r²SCAN+rVV10": 1.92, "CCSD(T) on a cluster": 2.16, "HSE06-D3(BJ)": 2.04, "rev-vdW-DF2": 1.91, "RPBE": 2.09, "ωB97M-V": 2.1}, {"member": "OMe", "r²SCAN+rVV10": 1.3, "CCSD(T) on a cluster": 1.33, "HSE06-D3(BJ)": 1.38, "rev-vdW-DF2": 1.3, "RPBE": 1.57, "ωB97M-V": 1.28}], "agreement": {"margin": 0.03, "all methods but CCSD(T) on a cluster and RPBE": {"on_each_member's_sign": {"agree": 2, "disagree": 0}, "on_each_pair's_order": {"agree": 1, "disagree": 0}}, "all methods": {"on_each_member's_sign": {"agree": 2, "disagree": 0}, "on_each_pair's_order": {"agree": 1, "disagree": 0}}, "HSE06-D3(BJ) against r²SCAN+rVV10": {"on_each_member's_sign": {"agree": 2, "disagree": 0}, "on_each_pair's_order": {"agree": 1, "disagree": 0}, "mean_difference": 0.1, "mean_absolute_difference_as_percent_of_the_mean_size": 6.2, "mean_absolute_difference_in_changes_between_members_as_percent_of_their_mean_size": 6.5}, "rev-vdW-DF2 against r²SCAN+rVV10": {"on_each_member's_sign": {"agree": 2, "disagree": 0}, "on_each_pair's_order": {"agree": 1, "disagree": 0}, "mean_difference": -0.005, "mean_absolute_difference_as_percent_of_the_mean_size": 0.3, "mean_absolute_difference_in_changes_between_members_as_percent_of_their_mean_size": 1.6}, "ωB97M-V against r²SCAN+rVV10": {"on_each_member's_sign": {"agree": 2, "disagree": 0}, "on_each_pair's_order": {"agree": 1, "disagree": 0}, "mean_difference": 0.08, "mean_absolute_difference_as_percent_of_the_mean_size": 6.2, "mean_absolute_difference_in_changes_between_members_as_percent_of_their_mean_size": 32.3}, "CCSD(T) on a cluster against r²SCAN+rVV10": {"on_each_member's_sign": {"agree": 2, "disagree": 0}, "on_each_pair's_order": {"agree": 1, "disagree": 0}, "mean_difference": 0.135, "mean_absolute_difference_as_percent_of_the_mean_size": 8.4, "mean_absolute_difference_in_changes_between_members_as_percent_of_their_mean_size": 33.9}, "RPBE against r²SCAN+rVV10": {"on_each_member's_sign": {"agree": 2, "disagree": 0}, "on_each_pair's_order": {"agree": 1, "disagree": 0}, "mean_difference": 0.22, "mean_absolute_difference_as_percent_of_the_mean_size": 13.7, "mean_absolute_difference_in_changes_between_members_as_percent_of_their_mean_size": 16.1}}}, {"quantity": "the saddle's energy from the gas, in eV", "methods_and_checks": ["Plane-wave PAW DFT on slabs in the DFT code, with no zero-point terms. A learned potential proposed the structures, r²SCAN+rVV10 converged them, and any other method is a single point on those. This sort of step missed our check against measurements. Against 4 measured apparent activation energies, of silanes with silica's OH and of water with Al–CH₃, with zero-point terms added, r²SCAN+rVV10 was off by 0.27 eV on average (31% of their mean size), and too low in 2. On the same structures the error was 0.26 eV (30%) in HSE06-D3(BJ), 0.28 eV (33%) in rev-vdW-DF2, 0.48 eV (56%) in RPBE. Of 5 differences over 0.3 eV between those cases, r²SCAN+rVV10 had the right sign in 3, and was off by 0.45 eV (55%) on average. One reference was measured in supercritical CO₂, and one is our slope through two measured rates. No barrier of a metal precursor, or on a nitride, was checked. As a rough test of energies, one molecule's ligand exchanges in r²SCAN+rVV10 released this share of a whole cycle's measured heat, which includes the film's condensation: 72% for Al₂O₃. RPBE has no dispersion term, so can put a state that dispersion binds, as it does a large adsorbed molecule, far too high. The methods' agreement is therefore also counted without it. A value “on a cluster” is a hybrid's on the slab, corrected to the named method on a cluster that is cut from it, and so isn't independent of that hybrid's."], "members": [{"member": "Me", "r²SCAN+rVV10": 1.12, "CCSD(T) on a cluster": 1.35, "HSE06-D3(BJ)": 1.18, "rev-vdW-DF2": 1.16, "RPBE": 2.1, "ωB97M-V": 1.29}, {"member": "OMe", "r²SCAN+rVV10": 0.47, "CCSD(T) on a cluster": 0.49, "HSE06-D3(BJ)": 0.49, "rev-vdW-DF2": 0.52, "RPBE": 1.54, "ωB97M-V": 0.45}], "agreement": {"margin": 0.03, "all methods but CCSD(T) on a cluster and RPBE": {"on_each_member's_sign": {"agree": 2, "disagree": 0}, "on_each_pair's_order": {"agree": 1, "disagree": 0}}, "all methods": {"on_each_member's_sign": {"agree": 2, "disagree": 0}, "on_each_pair's_order": {"agree": 1, "disagree": 0}}, "HSE06-D3(BJ) against r²SCAN+rVV10": {"on_each_member's_sign": {"agree": 2, "disagree": 0}, "on_each_pair's_order": {"agree": 1, "disagree": 0}, "mean_difference": 0.04, "mean_absolute_difference_as_percent_of_the_mean_size": 5.0, "mean_absolute_difference_in_changes_between_members_as_percent_of_their_mean_size": 6.2}, "rev-vdW-DF2 against r²SCAN+rVV10": {"on_each_member's_sign": {"agree": 2, "disagree": 0}, "on_each_pair's_order": {"agree": 1, "disagree": 0}, "mean_difference": 0.045, "mean_absolute_difference_as_percent_of_the_mean_size": 5.7, "mean_absolute_difference_in_changes_between_members_as_percent_of_their_mean_size": 1.5}, "ωB97M-V against r²SCAN+rVV10": {"on_each_member's_sign": {"agree": 2, "disagree": 0}, "on_each_pair's_order": {"agree": 1, "disagree": 0}, "mean_difference": 0.075, "mean_absolute_difference_as_percent_of_the_mean_size": 11.9, "mean_absolute_difference_in_changes_between_members_as_percent_of_their_mean_size": 29.2}, "CCSD(T) on a cluster against r²SCAN+rVV10": {"on_each_member's_sign": {"agree": 2, "disagree": 0}, "on_each_pair's_order": {"agree": 1, "disagree": 0}, "mean_difference": 0.125, "mean_absolute_difference_as_percent_of_the_mean_size": 15.7, "mean_absolute_difference_in_changes_between_members_as_percent_of_their_mean_size": 32.3}, "RPBE against r²SCAN+rVV10": {"on_each_member's_sign": {"agree": 2, "disagree": 0}, "on_each_pair's_order": {"agree": 1, "disagree": 0}, "mean_difference": 1.02, "mean_absolute_difference_as_percent_of_the_mean_size": 128.9, "mean_absolute_difference_in_changes_between_members_as_percent_of_their_mean_size": 13.8}}}, {"quantity": "the adsorption energy, in eV", "methods_and_checks": ["Plane-wave PAW DFT on slabs in the DFT code, with no zero-point terms. A learned potential proposed the structures, r²SCAN+rVV10 converged them, and any other method is a single point on those. This sort of step missed our check against measurements. Against 4 measured apparent activation energies, of silanes with silica's OH and of water with Al–CH₃, with zero-point terms added, r²SCAN+rVV10 was off by 0.27 eV on average (31% of their mean size), and too low in 2. On the same structures the error was 0.26 eV (30%) in HSE06-D3(BJ), 0.28 eV (33%) in rev-vdW-DF2, 0.48 eV (56%) in RPBE. Of 5 differences over 0.3 eV between those cases, r²SCAN+rVV10 had the right sign in 3, and was off by 0.45 eV (55%) on average. One reference was measured in supercritical CO₂, and one is our slope through two measured rates. No barrier of a metal precursor, or on a nitride, was checked. As a rough test of energies, one molecule's ligand exchanges in r²SCAN+rVV10 released this share of a whole cycle's measured heat, which includes the film's condensation: 72% for Al₂O₃. RPBE has no dispersion term, so can put a state that dispersion binds, as it does a large adsorbed molecule, far too high. The methods' agreement is therefore also counted without it. A value “on a cluster” is a hybrid's on the slab, corrected to the named method on a cluster that is cut from it, and so isn't independent of that hybrid's."], "members": [{"member": "Me", "r²SCAN+rVV10": -0.81, "CCSD(T) on a cluster": -0.81, "HSE06-D3(BJ)": -0.86, "rev-vdW-DF2": -0.75, "RPBE": 0.01, "ωB97M-V": -0.81}, {"member": "OMe", "r²SCAN+rVV10": -0.83, "CCSD(T) on a cluster": -0.84, "HSE06-D3(BJ)": -0.9, "rev-vdW-DF2": -0.79, "RPBE": -0.03, "ωB97M-V": -0.84}], "agreement": {"margin": 0.03, "all methods but CCSD(T) on a cluster and RPBE": {"on_each_member's_sign": {"agree": 2, "disagree": 0}, "on_each_pair's_order": {"agree": 0, "disagree": 0, "too_close_to_tell": 1}}, "all methods": {"on_each_member's_sign": {"agree": 0, "disagree": 0, "too_close_to_tell": 2}, "on_each_pair's_order": {"agree": 0, "disagree": 0, "too_close_to_tell": 1}}, "HSE06-D3(BJ) against r²SCAN+rVV10": {"on_each_member's_sign": {"agree": 2, "disagree": 0}, "on_each_pair's_order": {"agree": 0, "disagree": 0, "too_close_to_tell": 1}, "mean_difference": -0.06, "mean_absolute_difference_as_percent_of_the_mean_size": 7.3, "mean_absolute_difference_in_changes_between_members_as_percent_of_their_mean_size": null}, "rev-vdW-DF2 against r²SCAN+rVV10": {"on_each_member's_sign": {"agree": 2, "disagree": 0}, "on_each_pair's_order": {"agree": 0, "disagree": 0, "too_close_to_tell": 1}, "mean_difference": 0.05, "mean_absolute_difference_as_percent_of_the_mean_size": 6.1, "mean_absolute_difference_in_changes_between_members_as_percent_of_their_mean_size": null}, "ωB97M-V against r²SCAN+rVV10": {"on_each_member's_sign": {"agree": 2, "disagree": 0}, "on_each_pair's_order": {"agree": 0, "disagree": 0, "too_close_to_tell": 1}, "mean_difference": -0.005, "mean_absolute_difference_as_percent_of_the_mean_size": 0.6, "mean_absolute_difference_in_changes_between_members_as_percent_of_their_mean_size": null}, "CCSD(T) on a cluster against r²SCAN+rVV10": {"on_each_member's_sign": {"agree": 2, "disagree": 0}, "on_each_pair's_order": {"agree": 0, "disagree": 0, "too_close_to_tell": 1}, "mean_difference": -0.005, "mean_absolute_difference_as_percent_of_the_mean_size": 0.6, "mean_absolute_difference_in_changes_between_members_as_percent_of_their_mean_size": null}, "RPBE against r²SCAN+rVV10": {"on_each_member's_sign": {"agree": 0, "disagree": 0, "too_close_to_tell": 2}, "on_each_pair's_order": {"agree": 0, "disagree": 0, "too_close_to_tell": 1}, "mean_difference": 0.81, "mean_absolute_difference_as_percent_of_the_mean_size": 98.8, "mean_absolute_difference_in_changes_between_members_as_percent_of_their_mean_size": null}}}, {"quantity": "the reaction energy, in eV", "methods_and_checks": ["Plane-wave PAW DFT on slabs in the DFT code, with no zero-point terms. A learned potential proposed the structures, r²SCAN+rVV10 converged them, and any other method is a single point on those. This sort of step missed our check against measurements. Against 4 measured apparent activation energies, of silanes with silica's OH and of water with Al–CH₃, with zero-point terms added, r²SCAN+rVV10 was off by 0.27 eV on average (31% of their mean size), and too low in 2. On the same structures the error was 0.26 eV (30%) in HSE06-D3(BJ), 0.28 eV (33%) in rev-vdW-DF2, 0.48 eV (56%) in RPBE. Of 5 differences over 0.3 eV between those cases, r²SCAN+rVV10 had the right sign in 3, and was off by 0.45 eV (55%) on average. One reference was measured in supercritical CO₂, and one is our slope through two measured rates. No barrier of a metal precursor, or on a nitride, was checked. As a rough test of energies, one molecule's ligand exchanges in r²SCAN+rVV10 released this share of a whole cycle's measured heat, which includes the film's condensation: 72% for Al₂O₃. RPBE has no dispersion term, so can put a state that dispersion binds, as it does a large adsorbed molecule, far too high. The methods' agreement is therefore also counted without it. A value “on a cluster” is a hybrid's on the slab, corrected to the named method on a cluster that is cut from it, and so isn't independent of that hybrid's."], "members": [{"member": "Me", "r²SCAN+rVV10": -1.9, "CCSD(T) on a cluster": -1.91, "HSE06-D3(BJ)": -1.89, "rev-vdW-DF2": -1.77, "RPBE": -1.27, "ωB97M-V": -1.87}, {"member": "OMe", "r²SCAN+rVV10": -0.44, "CCSD(T) on a cluster": -0.49, "HSE06-D3(BJ)": -0.57, "rev-vdW-DF2": -0.4, "RPBE": -0.04, "ωB97M-V": -0.48}], "agreement": {"margin": 0.03, "all methods but CCSD(T) on a cluster and RPBE": {"on_each_member's_sign": {"agree": 2, "disagree": 0}, "on_each_pair's_order": {"agree": 1, "disagree": 0}}, "all methods": {"on_each_member's_sign": {"agree": 2, "disagree": 0}, "on_each_pair's_order": {"agree": 1, "disagree": 0}}, "HSE06-D3(BJ) against r²SCAN+rVV10": {"on_each_member's_sign": {"agree": 2, "disagree": 0}, "on_each_pair's_order": {"agree": 1, "disagree": 0}, "mean_difference": -0.06, "mean_absolute_difference_as_percent_of_the_mean_size": 6.0, "mean_absolute_difference_in_changes_between_members_as_percent_of_their_mean_size": 9.6}, "rev-vdW-DF2 against r²SCAN+rVV10": {"on_each_member's_sign": {"agree": 2, "disagree": 0}, "on_each_pair's_order": {"agree": 1, "disagree": 0}, "mean_difference": 0.085, "mean_absolute_difference_as_percent_of_the_mean_size": 7.3, "mean_absolute_difference_in_changes_between_members_as_percent_of_their_mean_size": 6.2}, "ωB97M-V against r²SCAN+rVV10": {"on_each_member's_sign": {"agree": 2, "disagree": 0}, "on_each_pair's_order": {"agree": 1, "disagree": 0}, "mean_difference": -0.005, "mean_absolute_difference_as_percent_of_the_mean_size": 3.0, "mean_absolute_difference_in_changes_between_members_as_percent_of_their_mean_size": 4.8}, "CCSD(T) on a cluster against r²SCAN+rVV10": {"on_each_member's_sign": {"agree": 2, "disagree": 0}, "on_each_pair's_order": {"agree": 1, "disagree": 0}, "mean_difference": -0.03, "mean_absolute_difference_as_percent_of_the_mean_size": 2.6, "mean_absolute_difference_in_changes_between_members_as_percent_of_their_mean_size": 2.7}, "RPBE against r²SCAN+rVV10": {"on_each_member's_sign": {"agree": 2, "disagree": 0}, "on_each_pair's_order": {"agree": 1, "disagree": 0}, "mean_difference": 0.515, "mean_absolute_difference_as_percent_of_the_mean_size": 44.0, "mean_absolute_difference_in_changes_between_members_as_percent_of_their_mean_size": 15.8}}}]}